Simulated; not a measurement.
{"series": "ZrO2 with n uncompensated anion vacancies, in a cell of 32 formula units, as a (111) film at +2% strain", "what_changes": "the number n", "about": "These values are gathered from the members' own records, and the series may have further members that aren't given here. A pair of members is compared in the methods that have both. The methods disagree on it if two put it in opposite orders, each by more than any stated margin, and it's otherwise too close to tell if one is within that margin. Signs are counted likewise. A percentage is null where the mean size is within the margin. Agreement between methods doesn't show that they're right.", "quantities": [{"quantity": "the monoclinic (P2₁/c) phase's energy over that of the polar phase in the film's named orientation, in meV per formula unit", "methods_and_checks": ["DFT, from structures that the learned potential PET-MAD proposed. Each semilocal functional has its own relaxations, and any other method is a single point on those of r²SCAN+rVV10. A film is a bulk cell, strained from its own composition's stress-free polar phase. This phase takes its lowest orientation on that plane in r²SCAN+rVV10, while the polar one that it's set against isn't turned. The other methods mostly keep that orientation, which needn't be their lowest. The nearest checks against measurements follow, for r²SCAN+rVV10. The tetragonal phase's energy over the monoclinic's at 0 K, against the heats of that change in hot HfO2 and ZrO2: 28% too high on 2 values (mark 30%); the change is 98% off. This missed our marks. Whether the dopants with which one lab found a high remanent polarisation (Y, La, Sr, Ba, Nd, Sm and Er) favour polar over monoclinic HfO2, at 6.25%, more than those with a low one (Al, Ga, In, Mg, Co and Ni): 42 of 42 pairs go the right way. This met our marks. The order within either group wasn't tested. Which way HfO2's phases move with more Y, Sr, Ba, Mg or Ce, against experiment: 5 of 6 go the right way. This met our marks. The wrong one is Mg's."], "members": [{"member": "n = 0 (Zr32O64)", "r²SCAN+rVV10": -13.9, "r²SCAN": -16.3, "PBEsol": -21.0, "LDA": -15.9, "HSE06": -16.4}, {"member": "n = 1 (Zr32O63)", "r²SCAN+rVV10": -11.7, "r²SCAN": -13.7, "PBEsol": -18.9, "LDA": -13.9}, {"member": "n = 2 (Zr32O62)", "r²SCAN+rVV10": -7.5, "r²SCAN": -9.5, "PBEsol": -14.1, "LDA": -9.8, "HSE06": -10.0}]}, {"quantity": "the tetragonal (P4₂/nmc) phase's energy over that of the polar phase in the film's named orientation, in meV per formula unit", "methods_and_checks": ["DFT, from structures that the learned potential PET-MAD proposed. Each semilocal functional has its own relaxations, and any other method is a single point on those of r²SCAN+rVV10. A film is a bulk cell, strained from its own composition's stress-free polar phase. This phase takes its lowest orientation on that plane in r²SCAN+rVV10, while the polar one that it's set against isn't turned. The other methods mostly keep that orientation, which needn't be their lowest. The nearest checks against measurements follow, for r²SCAN+rVV10. The tetragonal phase's energy over the monoclinic's at 0 K, against the heats of that change in hot HfO2 and ZrO2: 28% too high on 2 values (mark 30%); the change is 98% off. This missed our marks. Whether the dopants with which one lab found a high remanent polarisation (Y, La, Sr, Ba, Nd, Sm and Er) favour polar over monoclinic HfO2, at 6.25%, more than those with a low one (Al, Ga, In, Mg, Co and Ni): 42 of 42 pairs go the right way. This met our marks. The order within either group wasn't tested. Which way HfO2's phases move with more Y, Sr, Ba, Mg or Ce, against experiment: 5 of 6 go the right way. This met our marks. The wrong one is Mg's."], "members": [{"member": "n = 0 (Zr32O64)", "r²SCAN+rVV10": 19.9, "r²SCAN": 21.9, "PBEsol": 19.9, "LDA": 10.3, "HSE06": 24.1}, {"member": "n = 1 (Zr32O63)", "note": "Its own record lists a doubt. Of the Hf and Zr that could have eight bonds in the tetragonal cell, fewer keep them in r²SCAN (43%) than in r²SCAN+rVV10 (100%). So that cell has distorted there, and part of the difference between the functionals is one of structure.", "r²SCAN+rVV10": 17.8, "PBEsol": 18.5, "LDA": 8.9, "HSE06": 21.7}, {"member": "n = 2 (Zr32O62)", "note": "Its own record lists a doubt. Of the Hf and Zr that could have eight bonds in the tetragonal cell, fewer keep them in PBEsol (42%) than in r²SCAN+rVV10 (100%). So that cell has distorted there, and part of the difference between the functionals is one of structure.", "r²SCAN+rVV10": 13.5, "r²SCAN": 14.8, "LDA": 5.0, "HSE06": 17.4}]}, {"quantity": "the best-oriented polar phase's energy over that of the polar phase in the film's named orientation, in meV per formula unit", "methods_and_checks": ["DFT, from structures that the learned potential PET-MAD proposed. Each semilocal functional has its own relaxations, and any other method is a single point on those of r²SCAN+rVV10. A film is a bulk cell, strained from its own composition's stress-free polar phase. This phase takes its lowest orientation on that plane in r²SCAN+rVV10, while the polar one that it's set against isn't turned. The other methods mostly keep that orientation, which needn't be their lowest. The nearest checks against measurements follow, for r²SCAN+rVV10. The tetragonal phase's energy over the monoclinic's at 0 K, against the heats of that change in hot HfO2 and ZrO2: 28% too high on 2 values (mark 30%); the change is 98% off. This missed our marks. Whether the dopants with which one lab found a high remanent polarisation (Y, La, Sr, Ba, Nd, Sm and Er) favour polar over monoclinic HfO2, at 6.25%, more than those with a low one (Al, Ga, In, Mg, Co and Ni): 42 of 42 pairs go the right way. This met our marks. The order within either group wasn't tested. Which way HfO2's phases move with more Y, Sr, Ba, Mg or Ce, against experiment: 5 of 6 go the right way. This met our marks. The wrong one is Mg's."], "members": [{"member": "n = 0 (Zr32O64)", "r²SCAN+rVV10": 0.0, "r²SCAN": 0.0, "PBEsol": 0.0, "LDA": 0.0, "HSE06": 0.0}, {"member": "n = 1 (Zr32O63)", "r²SCAN+rVV10": 0.0, "r²SCAN": 0.0, "PBEsol": 0.0, "LDA": 0.0, "HSE06": 0.0}, {"member": "n = 2 (Zr32O62)", "r²SCAN+rVV10": 0.0, "r²SCAN": 0.2, "PBEsol": 0.0, "LDA": -0.2, "HSE06": 0.1}], "agreement": {"margin": 2.0, "all methods": {"on_each_member's_sign": {"agree": 0, "disagree": 0, "too_close_to_tell": 3}, "on_each_pair's_order": {"agree": 0, "disagree": 0, "too_close_to_tell": 3}}, "r²SCAN against r²SCAN+rVV10": {"on_each_member's_sign": {"agree": 0, "disagree": 0, "too_close_to_tell": 3}, "on_each_pair's_order": {"agree": 0, "disagree": 0, "too_close_to_tell": 3}, "mean_difference": 0.0667, "mean_absolute_difference_as_percent_of_the_mean_size": null, "mean_absolute_difference_in_changes_between_members_as_percent_of_their_mean_size": null}, "PBEsol against r²SCAN+rVV10": {"on_each_member's_sign": {"agree": 0, "disagree": 0, "too_close_to_tell": 3}, "on_each_pair's_order": {"agree": 0, "disagree": 0, "too_close_to_tell": 3}, "mean_difference": 0.0, "mean_absolute_difference_as_percent_of_the_mean_size": null, "mean_absolute_difference_in_changes_between_members_as_percent_of_their_mean_size": null}, "LDA against r²SCAN+rVV10": {"on_each_member's_sign": {"agree": 0, "disagree": 0, "too_close_to_tell": 3}, "on_each_pair's_order": {"agree": 0, "disagree": 0, "too_close_to_tell": 3}, "mean_difference": -0.0667, "mean_absolute_difference_as_percent_of_the_mean_size": null, "mean_absolute_difference_in_changes_between_members_as_percent_of_their_mean_size": null}, "HSE06 against r²SCAN+rVV10": {"on_each_member's_sign": {"agree": 0, "disagree": 0, "too_close_to_tell": 3}, "on_each_pair's_order": {"agree": 0, "disagree": 0, "too_close_to_tell": 3}, "mean_difference": 0.0333, "mean_absolute_difference_as_percent_of_the_mean_size": null, "mean_absolute_difference_in_changes_between_members_as_percent_of_their_mean_size": null}}}, {"quantity": "the polar phase's gap, in eV", "methods_and_checks": ["DFT, from structures that the learned potential PET-MAD proposed. Each semilocal functional has its own relaxations, and any other method is a single point on those of r²SCAN+rVV10. A film is a bulk cell, strained from its own composition's stress-free polar phase. The gap counts a defect's level. The nearest checks against measurements follow. The HSE06 gap, against a film of Hf0.5Zr0.5O2: 6% too high on 1 value (mark 10%). This met our marks."], "members": [{"member": "n = 0 (Zr32O64)", "r²SCAN+rVV10": 4.38, "r²SCAN": 4.41, "PBEsol": 3.86, "LDA": 3.86, "HSE06": 5.5}, {"member": "n = 1 (Zr32O63)", "r²SCAN+rVV10": 1.58, "r²SCAN": 1.56, "PBEsol": 1.24, "LDA": 1.2, "HSE06": 2.2}, {"member": "n = 2 (Zr32O62)", "r²SCAN+rVV10": 1.52, "r²SCAN": 1.52, "PBEsol": 1.21, "LDA": 1.17, "HSE06": 2.13}], "agreement": {"margin": 0.03, "all methods": {"on_each_member's_sign": {"agree": 3, "disagree": 0}, "on_each_pair's_order": {"agree": 2, "disagree": 0, "too_close_to_tell": 1}}, "r²SCAN against r²SCAN+rVV10": {"on_each_member's_sign": {"agree": 3, "disagree": 0}, "on_each_pair's_order": {"agree": 3, "disagree": 0}, "mean_difference": 0.00333, "mean_absolute_difference_as_percent_of_the_mean_size": 0.7, "mean_absolute_difference_in_changes_between_members_as_percent_of_their_mean_size": 1.7}, "PBEsol against r²SCAN+rVV10": {"on_each_member's_sign": {"agree": 3, "disagree": 0}, "on_each_pair's_order": {"agree": 2, "disagree": 0, "too_close_to_tell": 1}, "mean_difference": -0.39, "mean_absolute_difference_as_percent_of_the_mean_size": 15.6, "mean_absolute_difference_in_changes_between_members_as_percent_of_their_mean_size": 7.3}, "LDA against r²SCAN+rVV10": {"on_each_member's_sign": {"agree": 3, "disagree": 0}, "on_each_pair's_order": {"agree": 2, "disagree": 0, "too_close_to_tell": 1}, "mean_difference": -0.417, "mean_absolute_difference_as_percent_of_the_mean_size": 16.7, "mean_absolute_difference_in_changes_between_members_as_percent_of_their_mean_size": 5.9}, "HSE06 against r²SCAN+rVV10": {"on_each_member's_sign": {"agree": 3, "disagree": 0}, "on_each_pair's_order": {"agree": 3, "disagree": 0}, "mean_difference": 0.783, "mean_absolute_difference_as_percent_of_the_mean_size": 31.4, "mean_absolute_difference_in_changes_between_members_as_percent_of_their_mean_size": 17.8}}}, {"quantity": "the barrier to uniform reversal by the tetragonal structure, in meV per formula unit", "methods_and_checks": ["DFT, from structures that the learned potential PET-MAD proposed. Each semilocal functional has its own relaxations, and any other method is a single point on those of r²SCAN+rVV10. A film is a bulk cell, strained from its own composition's stress-free polar phase. A barrier is its top over the starting state, so it leaves out the larger climb from any lower structure on the way. Barriers have no measured values. The nearest checks against measurements follow, for r²SCAN+rVV10. The steepest slope of a uniform reversal's energy against its polarisation, on the route where it's least, against the coercive fields along c of (111) HfO2 films with Ce, Y or Zr: 7.7 times as large on 5 values (mark 50%). This missed our marks. Films switch by nuclei and moving walls."], "members": [{"member": "n = 0 (Zr32O64)", "r²SCAN+rVV10": 29.3, "r²SCAN": 27.6, "PBEsol": 29.3, "LDA": 28.4, "HSE06": 27.6}, {"member": "n = 1 (Zr32O63)", "r²SCAN+rVV10": 30.3, "r²SCAN": 28.6, "PBEsol": 30.7, "LDA": 30.0, "HSE06": 28.5}, {"member": "n = 2 (Zr32O62)", "r²SCAN+rVV10": 32.7, "r²SCAN": 30.8, "PBEsol": 36.3, "LDA": 33.0, "HSE06": 29.6}], "agreement": {"margin": 2.0, "all methods": {"on_each_member's_sign": {"agree": 3, "disagree": 0}, "on_each_pair's_order": {"agree": 0, "disagree": 0, "too_close_to_tell": 3}}, "r²SCAN against r²SCAN+rVV10": {"on_each_member's_sign": {"agree": 3, "disagree": 0}, "on_each_pair's_order": {"agree": 2, "disagree": 0, "too_close_to_tell": 1}, "mean_difference": -1.77, "mean_absolute_difference_as_percent_of_the_mean_size": 5.7, "mean_absolute_difference_in_changes_between_members_as_percent_of_their_mean_size": 5.9}, "PBEsol against r²SCAN+rVV10": {"on_each_member's_sign": {"agree": 3, "disagree": 0}, "on_each_pair's_order": {"agree": 2, "disagree": 0, "too_close_to_tell": 1}, "mean_difference": 1.33, "mean_absolute_difference_as_percent_of_the_mean_size": 4.3, "mean_absolute_difference_in_changes_between_members_as_percent_of_their_mean_size": 105.9}, "LDA against r²SCAN+rVV10": {"on_each_member's_sign": {"agree": 3, "disagree": 0}, "on_each_pair's_order": {"agree": 2, "disagree": 0, "too_close_to_tell": 1}, "mean_difference": -0.3, "mean_absolute_difference_as_percent_of_the_mean_size": 1.6, "mean_absolute_difference_in_changes_between_members_as_percent_of_their_mean_size": 35.3}, "HSE06 against r²SCAN+rVV10": {"on_each_member's_sign": {"agree": 3, "disagree": 0}, "on_each_pair's_order": {"agree": 0, "disagree": 0, "too_close_to_tell": 3}, "mean_difference": -2.2, "mean_absolute_difference_as_percent_of_the_mean_size": 7.2, "mean_absolute_difference_in_changes_between_members_as_percent_of_their_mean_size": 41.2}}}, {"quantity": "the barrier to uniform reversal across the cation planes, in meV per formula unit", "methods_and_checks": ["DFT, from structures that the learned potential PET-MAD proposed. Each semilocal functional has its own relaxations, and any other method is a single point on those of r²SCAN+rVV10. A film is a bulk cell, strained from its own composition's stress-free polar phase. A barrier is its top over the starting state, so it leaves out the larger climb from any lower structure on the way. Barriers have no measured values. The nearest checks against measurements follow, for r²SCAN+rVV10. The steepest slope of a uniform reversal's energy against its polarisation, on the route where it's least, against the coercive fields along c of (111) HfO2 films with Ce, Y or Zr: 7.7 times as large on 5 values (mark 50%). This missed our marks. Films switch by nuclei and moving walls."], "members": [{"member": "n = 0 (Zr32O64)", "r²SCAN+rVV10": 149.7, "r²SCAN": 162.0, "PBEsol": 153.0, "LDA": 153.9, "HSE06": 182.6}, {"member": "n = 1 (Zr32O63)", "r²SCAN+rVV10": 143.5, "r²SCAN": 156.6, "PBEsol": 145.6, "LDA": 144.6, "HSE06": 177.6}, {"member": "n = 2 (Zr32O62)", "r²SCAN+rVV10": 138.7, "r²SCAN": 152.4, "PBEsol": 139.5, "LDA": 136.6, "HSE06": 173.5}], "agreement": {"margin": 2.0, "all methods": {"on_each_member's_sign": {"agree": 3, "disagree": 0}, "on_each_pair's_order": {"agree": 3, "disagree": 0}}, "r²SCAN against r²SCAN+rVV10": {"on_each_member's_sign": {"agree": 3, "disagree": 0}, "on_each_pair's_order": {"agree": 3, "disagree": 0}, "mean_difference": 13.0, "mean_absolute_difference_as_percent_of_the_mean_size": 9.1, "mean_absolute_difference_in_changes_between_members_as_percent_of_their_mean_size": 12.7}, "PBEsol against r²SCAN+rVV10": {"on_each_member's_sign": {"agree": 3, "disagree": 0}, "on_each_pair's_order": {"agree": 3, "disagree": 0}, "mean_difference": 2.07, "mean_absolute_difference_as_percent_of_the_mean_size": 1.4, "mean_absolute_difference_in_changes_between_members_as_percent_of_their_mean_size": 22.7}, "LDA against r²SCAN+rVV10": {"on_each_member's_sign": {"agree": 3, "disagree": 0}, "on_each_pair's_order": {"agree": 3, "disagree": 0}, "mean_difference": 1.07, "mean_absolute_difference_as_percent_of_the_mean_size": 1.7, "mean_absolute_difference_in_changes_between_members_as_percent_of_their_mean_size": 57.3}, "HSE06 against r²SCAN+rVV10": {"on_each_member's_sign": {"agree": 3, "disagree": 0}, "on_each_pair's_order": {"agree": 3, "disagree": 0}, "mean_difference": 33.9, "mean_absolute_difference_as_percent_of_the_mean_size": 23.6, "mean_absolute_difference_in_changes_between_members_as_percent_of_their_mean_size": 17.3}}}, {"quantity": "the barrier on the lowest free path found, in meV per formula unit", "methods_and_checks": ["DFT, from structures that the learned potential PET-MAD proposed. Each semilocal functional has its own relaxations, and any other method is a single point on those of r²SCAN+rVV10. A film is a bulk cell, strained from its own composition's stress-free polar phase. A barrier is its top over the starting state, so it leaves out the larger climb from any lower structure on the way. On a free path the rows of atoms needn't reverse in step, so its barrier depends on the cell's size. The main method is r²SCAN+rVV10. The other methods have only the saddle that is highest in the main one. Barriers have no measured values. The nearest checks against measurements follow, for r²SCAN+rVV10. The steepest slope of a uniform reversal's energy against its polarisation, on the route where it's least, against the coercive fields along c of (111) HfO2 films with Ce, Y or Zr: 7.7 times as large on 5 values (mark 50%). This missed our marks. Films switch by nuclei and moving walls."], "members": [{"member": "n = 0 (Zr32O64)", "r²SCAN+rVV10": 26.0, "r²SCAN": 24.4, "PBEsol": 25.5, "LDA": 24.6, "HSE06": 24.2}, {"member": "n = 1 (Zr32O63)", "note": "Its own record lists a doubt. r²SCAN+rVV10 found no saddle near the free path's top, which was only relaxed across PET-MAD's path, and wasn't relaxed in other functionals. The free path's top lies at 1.81 eV a cell in PET-MAD and 0.53 in r²SCAN+rVV10, where an atom has moved 0.76 Å from the path. So the search is a poor guide here, and it wasn't tested that this saddle still joins the two states.", "r²SCAN+rVV10": 16.9, "HSE06": 22.3}, {"member": "n = 2 (Zr32O62)", "note": "No value, for a reason that its own record gives."}], "agreement": {"margin": 2.0, "all methods": {"on_each_member's_sign": {"agree": 2, "disagree": 0}, "on_each_pair's_order": {"agree": 0, "disagree": 0, "too_close_to_tell": 1}}, "HSE06 against r²SCAN+rVV10": {"on_each_member's_sign": {"agree": 2, "disagree": 0}, "on_each_pair's_order": {"agree": 0, "disagree": 0, "too_close_to_tell": 1}, "mean_difference": 1.8, "mean_absolute_difference_as_percent_of_the_mean_size": 16.8, "mean_absolute_difference_in_changes_between_members_as_percent_of_their_mean_size": 79.1}}}, {"quantity": "the polarisation that reverses by the tetragonal structure, in μC/cm²", "methods_and_checks": ["DFT, from structures that the learned potential PET-MAD proposed. Each semilocal functional has its own relaxations, and any other method is a single point on those of r²SCAN+rVV10. A film is a bulk cell, strained from its own composition's stress-free polar phase. The nearest checks against measurements follow, for r²SCAN+rVV10. The polarisation by the tetragonal route, against spontaneous ones inferred from Y-doped HfO2 films: 12% off on 3 values (mark 20%). This met our marks. That polarisation, against √3 times the remanent one of (111) HfO2 films with Ce, Y or Zr: 2.1 times as large on 5 values (mark 20%); the changes are 46% off; 2 of 2 go the right way. This missed our marks. A remanent value counts only the part of a film that is polar and switches."], "members": [{"member": "n = 0 (Zr32O64)", "r²SCAN+rVV10": 47.6, "r²SCAN": 45.0, "PBEsol": 48.6, "LDA": 51.2}, {"member": "n = 1 (Zr32O63)", "r²SCAN+rVV10": 48.6, "r²SCAN": 46.0, "PBEsol": 49.7, "LDA": 52.3}, {"member": "n = 2 (Zr32O62)", "r²SCAN+rVV10": 49.7, "r²SCAN": 47.4, "PBEsol": 51.0, "LDA": 53.6}], "agreement": {"margin": 0.3, "all methods": {"on_each_member's_sign": {"agree": 3, "disagree": 0}, "on_each_pair's_order": {"agree": 3, "disagree": 0}}, "r²SCAN against r²SCAN+rVV10": {"on_each_member's_sign": {"agree": 3, "disagree": 0}, "on_each_pair's_order": {"agree": 3, "disagree": 0}, "mean_difference": -2.5, "mean_absolute_difference_as_percent_of_the_mean_size": 5.1, "mean_absolute_difference_in_changes_between_members_as_percent_of_their_mean_size": 14.3}, "PBEsol against r²SCAN+rVV10": {"on_each_member's_sign": {"agree": 3, "disagree": 0}, "on_each_pair's_order": {"agree": 3, "disagree": 0}, "mean_difference": 1.13, "mean_absolute_difference_as_percent_of_the_mean_size": 2.3, "mean_absolute_difference_in_changes_between_members_as_percent_of_their_mean_size": 14.3}, "LDA against r²SCAN+rVV10": {"on_each_member's_sign": {"agree": 3, "disagree": 0}, "on_each_pair's_order": {"agree": 3, "disagree": 0}, "mean_difference": 3.73, "mean_absolute_difference_as_percent_of_the_mean_size": 7.7, "mean_absolute_difference_in_changes_between_members_as_percent_of_their_mean_size": 14.3}}}, {"quantity": "the polarisation that reverses across the cation planes, in μC/cm²", "methods_and_checks": ["DFT, from structures that the learned potential PET-MAD proposed. Each semilocal functional has its own relaxations, and any other method is a single point on those of r²SCAN+rVV10. A film is a bulk cell, strained from its own composition's stress-free polar phase. The nearest checks against measurements follow, for r²SCAN+rVV10. The polarisation by the tetragonal route, against spontaneous ones inferred from Y-doped HfO2 films: 12% off on 3 values (mark 20%). This met our marks. That polarisation, against √3 times the remanent one of (111) HfO2 films with Ce, Y or Zr: 2.1 times as large on 5 values (mark 20%); the changes are 46% off; 2 of 2 go the right way. This missed our marks. A remanent value counts only the part of a film that is polar and switches."], "members": [{"member": "n = 0 (Zr32O64)", "r²SCAN+rVV10": 70.5, "r²SCAN": 72.5, "PBEsol": 70.2, "LDA": 69.4}, {"member": "n = 1 (Zr32O63)", "r²SCAN+rVV10": 69.8, "r²SCAN": 71.8, "PBEsol": 69.3, "LDA": 68.5}, {"member": "n = 2 (Zr32O62)", "r²SCAN+rVV10": 68.6, "r²SCAN": 70.5, "PBEsol": 68.0, "LDA": 67.3}], "agreement": {"margin": 0.3, "all methods": {"on_each_member's_sign": {"agree": 3, "disagree": 0}, "on_each_pair's_order": {"agree": 3, "disagree": 0}}, "r²SCAN against r²SCAN+rVV10": {"on_each_member's_sign": {"agree": 3, "disagree": 0}, "on_each_pair's_order": {"agree": 3, "disagree": 0}, "mean_difference": 1.97, "mean_absolute_difference_as_percent_of_the_mean_size": 2.8, "mean_absolute_difference_in_changes_between_members_as_percent_of_their_mean_size": 5.3}, "PBEsol against r²SCAN+rVV10": {"on_each_member's_sign": {"agree": 3, "disagree": 0}, "on_each_pair's_order": {"agree": 3, "disagree": 0}, "mean_difference": -0.467, "mean_absolute_difference_as_percent_of_the_mean_size": 0.7, "mean_absolute_difference_in_changes_between_members_as_percent_of_their_mean_size": 15.8}, "LDA against r²SCAN+rVV10": {"on_each_member's_sign": {"agree": 3, "disagree": 0}, "on_each_pair's_order": {"agree": 3, "disagree": 0}, "mean_difference": -1.23, "mean_absolute_difference_as_percent_of_the_mean_size": 1.8, "mean_absolute_difference_in_changes_between_members_as_percent_of_their_mean_size": 10.5}}}]}